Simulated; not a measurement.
{"formula": "TlZnPO4", "space_group": "P2_1", "property": "elastic stiffness", "method": {"name": "r²SCAN, from the stresses under strains of about 1% with the atoms relaxed, at 0 K", "program": "dft", "known_error": "In our tests of r²SCAN on semiconductors and insulators without moments, the bulk modulus was typically 6% from the measured one (167 crystals), and the shear modulus 4%, mostly too high (57)."}, "notes": ["The constants are the independent ones, in Voigt's notation, with x along a and y in the plane of a and b.", "The first three moduli are a polycrystal's, as Hill's means of Reuss's and Voigt's bounds, and they give the sound speeds and the Debye temperature. The hydrostatic bulk modulus is a single crystal's, in the limit of zero pressure. The minimum conductivity is Cahill's estimate of what vibrations alone would carry in the same solid fully disordered, at high temperature, and isn't the crystal's.", "An elastically stable crystal can still have unstable vibrations.", "The values leave out spin–orbit coupling.", "The remaining notes are on the crystal's structure and ground state.", "The gap in r²SCAN is typically 20 to 30% too narrow, by our tests.", "With spin–orbit coupling a gap in r²SCAN is usually too narrow, so it needn't be nearer the real one than the gap without."], "structure": {"cell": {"a": 8.756, "b": 5.48, "c": 8.774, "beta": 90.91}, "sites": [["Tl", "2a", 0.0022, 0, 0.1888], ["Tl", "2a", 0.4953, 0.5201, 0.6809], ["Zn", "2a", 0.1731, 0.0118, 0.5975], ["Zn", "2a", 0.3286, 0.4863, 0.0742], ["P", "2a", 0.1912, 0.5118, 0.4005], ["P", "2a", 0.3072, 0.9891, 0.9316], ["O", "2a", 0.0321, 0.492, 0.3234], ["O", "2a", 0.2012, 0.3554, 0.5464], ["O", "2a", 0.2191, 0.7803, 0.0105], ["O", "2a", 0.2199, 0.23, 0.9583], ["O", "2a", 0.2264, 0.7809, 0.44], ["O", "2a", 0.3128, 0.4193, 0.2887], ["O", "2a", 0.3206, 0.9357, 0.7601], ["O", "2a", 0.467, 0.0111, 0.0063]], "relaxed_in": "r²SCAN", "starting_structure": "a calculated one from the Materials Project"}, "values": {"bulk_modulus_GPa": 46.9, "shear_modulus_GPa": 17.8, "young_modulus_GPa": 47.5, "poisson_ratio": 0.33, "elastically_stable": true, "elastic_constants_GPa": {"C11": 68.0, "C12": 35.5, "C13": 39.3, "C22": 94.2, "C23": 35.1, "C33": 52.2, "C44": 24.0, "C55": 20.3, "C66": 16.4, "C15": -3.1, "C25": 4.8, "C35": -4.0, "C46": 2.4}, "density_g_per_cm3": 5.75, "hydrostatic_bulk_modulus_GPa": 45.6, "bulk_modulus_bounds_GPa": [45.6, 48.2], "shear_modulus_bounds_GPa": [16.5, 19.1], "universal_anisotropy_index": 0.84, "bulk_over_shear_modulus": 2.63, "young_moduli_along_x_y_z_GPa": [37.2, 65.6, 26.1], "linear_compressibilities_along_x_y_z_per_TPa": [5.57, 3.66, 12.7], "longitudinal_sound_speed_km_per_s": 3.5, "transverse_sound_speed_km_per_s": 1.76, "mean_sound_speed_km_per_s": 1.97, "debye_temperature_K": 238, "minimum_lattice_thermal_conductivity_W_per_m_K": 0.64}, "ground_state": {"method": "r²SCAN", "program": "dft", "energy_above_hull_meV_per_atom": 0, "magnetic_order": "none"}, "run_times": {"this_property": ["r²SCAN relaxation in a fixed cell for the elastic constants, 9 runs (28 atoms, 48 k-points): from 17 s (1 step) to 98 s (6 steps) on 16 vCPUs, summing to 7.4 min."]}}